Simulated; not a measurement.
{"formula": "La2WO6", "space_group": "C2/c", "property": "Bader charges", "method": {"name": "r²SCAN, with Bader's analysis of the density", "program": "our DFT code", "known_error": "In our tests on over 100 crystals, our DFT code's and VASP's mean charges of an element differed by 0.01 e in the median, and by about 0.3 e at most, in perchlorates, where our DFT code's match a calculation with all the electrons."}, "notes": ["Sites are numbered by element in the order of the structure's list, and are given only where an element's atoms differ by 0.05 e or more.", "A Bader charge is not an oxidation state: in a salt it's usually smaller, and in an alloy it also counts how the atoms share the space.", "Our own script averages the atoms' charges, and gives any maximum of the density on a bond between two like atoms of a non-metal or metalloid to those atoms.", "The values leave out spin–orbit coupling.", "The remaining notes are on the crystal's structure and ground state.", "In a wide-gap oxide of Ti, V, Nb, Ta, Mo or W, the gap in r²SCAN is typically 0 to 15% below the measured edge of absorption, by our tests."], "values": {"mean_charges_e": {"La": 2.2, "W": 3.04, "O": -1.24}, "charges_of_unlike_sites_e": {"La1": 2.16, "La2": 2.24, "La3": 2.21, "O1": -1.34, "O2": -1.16, "O3": -1.36, "O4": -1.2, "O5": -1.17, "O6": -1.21}, "mean_basin_volumes_Å3": {"La": 18.2, "W": 9.8, "O": 14.3}}, "structure": {"cell": {"a": 16.93, "b": 11.622, "c": 5.643, "beta": 107.56}, "sites": [["La", "4e", 0, 0.1116, 0.25], ["La", "4e", 0, 0.6307, 0.25], ["La", "8f", 0.1751, 0.1153, 0.888], ["W", "8f", 0.152, 0.3527, 0.4398], ["O", "8f", 0.0782, 0.2421, 0.5826], ["O", "8f", 0.0817, 0.462, 0.481], ["O", "8f", 0.0931, 0.0134, 0.0773], ["O", "8f", 0.106, 0.2792, 0.143], ["O", "8f", 0.2279, 0.4437, 0.3622], ["O", "8f", 0.2288, 0.2973, 0.7225]], "relaxed_in": "r²SCAN", "starting_structure": "a calculated one from the Materials Project"}, "ground_state": {"method": "r²SCAN", "program": "our DFT code", "energy_above_hull_meV_per_atom": 0, "magnetic_order": "none"}, "run_times": {"this_property": ["Our DFT code, r²SCAN single point with Bader charges (36 atoms, 75 k-points): 23 s on 16 vCPUs (AMD EPYC)."]}}